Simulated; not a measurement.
{"formula": "Zr2TiNiPd3As4", "space_group": "Pm", "property": "orbital make-up of the electronic states", "method": {"name": "r²SCAN, with Löwdin's projections of the states", "program": "our DFT code", "known_error": "In our tests on 61 crystals, our DFT code and VASP agreed within 0.05 eV on a centre and 1 point on a share nine times in ten, but another choice of orbitals often changes a share by 10 to 60% of itself, and typically moves a centre by 0.1 eV, or by 0.3 for an early metal's d and 0.7 for a metal's p."}, "notes": ["Our DFT code projects the states on free atoms' orbitals, made orthogonal by Löwdin's method, and our own script averages over energy, so counts and shares are approximate.", "A shell's centre is the mean energy of the middle 80% of its filled states, over all its element's atoms, and its marks are the means around their 10% and 90% points. Its count includes its share of the bonds, so a formally empty shell has one too.", "Energies are from the Fermi level, and states are counted down to −12 eV, or −17 for Zr 4d, Ti 3d, As 4s and As 4p. A shell may have gaps between its marks, so its centre is a mean and needn't be a level. Weight in a distant band can pull a mark far out, and the centre too.", "Densities of states are of both spins, and are converged to about 5%, except beside narrow peaks and in dips. Those at the Fermi level are averaged over about 0.1 eV, so beside a steep edge they take in its tail.", "The rest of the states lies in shells that aren't named, such as most elements' outer s, or in no orbital, as between the atoms. Most metals' empty p shells aren't projected on, so their neighbours' counts and shares take in part of that weight."], "values": {"filled_shells": {"Zr 4d": {"electrons_per_atom": 3.1, "centre_eV": -3.0, "lower_mark_eV": -7.7, "upper_mark_eV": -0.7}, "Ti 3d": {"electrons_per_atom": 2.9, "centre_eV": -2.25, "lower_mark_eV": -6.0, "upper_mark_eV": -0.6}, "Ni 3d": {"electrons_per_atom": 8.9, "centre_eV": -2.11, "lower_mark_eV": -3.9, "upper_mark_eV": -0.9}, "Pd 4d": {"electrons_per_atom": 9.2, "centre_eV": -3.76, "lower_mark_eV": -5.6, "upper_mark_eV": -1.8}, "As 4s": {"electrons_per_atom": 1.6, "centre_eV": -12.12, "lower_mark_eV": -12.8, "upper_mark_eV": -7.8}, "As 4p": {"electrons_per_atom": 3.8, "centre_eV": -4.19, "lower_mark_eV": -6.3, "upper_mark_eV": -1.2}}, "states_at_the_fermi_level_per_eV_per_atom": 0.16, "mean_states_per_eV_per_atom_in_ranges_from_the_fermi_level": {"−1.5 to 0 eV": 0.57, "−0.3 to 0 eV": 0.15, "0 to 0.3 eV": 0.4, "0 to 1.5 eV": 0.62}, "shares_at_the_fermi_level_percent": {"Zr 4d": 27, "Ti 3d": 25, "As 4p": 17, "Pd 4d": 14, "Ni 3d": 12, "As 4s": 1, "the rest": 4}, "states_at_the_fermi_level_per_eV_per_atom_of_its_element": {"Zr 4d": 0.24, "Ti 3d": 0.45, "Ni 3d": 0.21, "Pd 4d": 0.082, "As 4s": 0.005, "As 4p": 0.077}}, "structure": {"cell": {"a": 6.51, "b": 3.875, "c": 7.544, "beta": 90.42}, "sites": [["Zr", "1a", 0, 0, 0], ["Zr", "1b", 0.4329, 0.5, 0.5051], ["Ti", "1a", 0.508, 0, 0.1292], ["Ni", "1b", 0.3354, 0.5, 0.8744], ["Pd", "1a", 0.1198, 0, 0.3812], ["Pd", "1a", 0.5961, 0, 0.7599], ["Pd", "1b", 0.8211, 0.5, 0.2613], ["As", "1a", 0.2042, 0, 0.7045], ["As", "1a", 0.7181, 0, 0.4417], ["As", "1b", 0.2347, 0.5, 0.1756], ["As", "1b", 0.7103, 0.5, 0.9424]], "relaxed_in": "r²SCAN", "starting_structure": "a calculated one from the Open Quantum Materials Database"}, "ground_state": {"method": "r²SCAN", "program": "our DFT code", "energy_above_hull_meV_per_atom": 26, "magnetic_order": "none"}, "notes_on_the_results": {"notes": ["Within 1.5 eV of the Fermi level the density of states, per eV and atom and averaged over about 0.1 eV, is highest (1.02) at −0.80 eV. Within 1.5 eV of the Fermi level it is lowest (0.13) at −0.10 eV."]}, "run_times": {"this_property": ["Our DFT code, r²SCAN single point with density of states (11 atoms, 270 k-points, 1,530-point k-mesh for the density of states): 88 s on 16 vCPUs (Intel Xeon)."]}}